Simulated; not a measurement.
{"formula": "Zr3AuN", "space_group": "Pm-3m", "property": "relaxed structure and formation energy", "method": {"name": "r²SCAN", "program": "our DFT code", "known_error": "On compounds other than oxides and halides in our tests, it missed measured formation enthalpies by 0.06 eV per atom and volumes by 1.6% on average. Its competing phases and elements may have used one too. Put on one zero, their energies agreed within 0.13 meV per atom in nine of ten, but about one magnetic run in fifty ended in another state."}, "notes": ["A learned potential took the relaxation's first steps, and DFT finished it. No distortion of lower symmetry was looked for, except any that an order of spins or orbitals brings, so the crystal may be unstable against one.", "The values with spin–orbit coupling rest on a further run, with no atom moved. All the others leave it out. In our tests on six compounds, our DFT code and VASP differed by 0.01 eV per atom on average in the coupling's effect on the formation energy.", "The hull is built from a list of measured and predicted phases of these elements, in the same method. Most of those were relaxed by a learned potential and then loosely by DFT, which in a few left the potential's cell as it was.", "In our tests the cohesive energies of 22 transition metals missed by 0.4 eV per atom on average, and a compound carries its elements' errors in proportion.", "The states at the Fermi level are averaged over about 0.1 eV.", "The formation energy is relative to ω-Zr (lower in r²SCAN than its usual form), fcc Au and N₂ molecules."], "values": {"formation_energy_eV_per_atom": -1.072, "energy_above_hull_meV_per_atom": 79, "cohesive_energy_eV_per_atom": 6.13, "band_gap_eV": 0.0, "states_at_fermi_level_per_eV_per_atom": 0.56, "unenhanced_sommerfeld_coefficient_mJ_per_K2_per_mol_of_atoms": 1.33, "density_g_per_cm3": 9.16, "volume_Å3_per_atom": 17.57, "magnetic_order": "none", "formation_energy_with_spin_orbit_eV_per_atom": -1.089, "band_gap_with_spin_orbit_eV": 0.0, "states_at_fermi_level_with_spin_orbit_per_eV_per_atom": 0.59, "dimensions_of_bonding": 3, "is_polar": false, "nearest_neighbours_Å": {"Zr–N": 2.22, "Zr–Au": 3.14}, "neighbours": {"Zr": "2 N at 2.22 Å (180° apart), 8 Zr at 3.14 Å and 4 Au at 3.14 Å", "Au": "12 Zr at 3.14 Å [cuboctahedron]", "N": "6 Zr at 2.22 Å [NZr₆ octahedron]"}, "lowest_mixture_of_other_formulas": [{"formula": "Zr2AuN", "space_group": "Cmcm", "share_of_atoms": 0.533, "formation_energy_eV_per_atom": -1.321, "structure_is_from": "Alexandria"}, {"formula": "Zr3Au", "space_group": "Pm-3n", "share_of_atoms": 0.267, "formation_energy_eV_per_atom": -0.375, "structure_is_from": "the Materials Project"}, {"formula": "Zr2N", "space_group": "P4_2/mnm", "share_of_atoms": 0.2, "formation_energy_eV_per_atom": -1.38, "structure_is_from": "the Materials Project"}], "energy_above_that_mixture_meV_per_atom": 9}, "structure": {"cell": {"a": 4.445}, "sites": [["Zr", "3c", 0, 0.5, 0.5], ["Au", "1a", 0, 0, 0], ["N", "1b", 0.5, 0.5, 0.5]], "relaxed_in": "r²SCAN", "before_relaxation": {"source": "a calculated one from the Alexandria database", "space_group": "Pm-3m", "cell": {"a": 4.475}, "sites": [["Zr", "3c", 0, 0.5, 0.5], ["Au", "1a", 0, 0, 0], ["N", "1b", 0.5, 0.5, 0.5]]}}, "notes_on_the_results": {"notes": ["The crystal lies 79 meV per atom above another structure of this formula, one from Alexandria in space group Cmcm. That structure has a formation energy of −1.151 eV per atom and 17.5 Å³ per atom, and is listed with 10 atoms in its primitive cell. On its own mesh of k-points, that structure's gap is zero in r²SCAN.", "No lower state came from starting with parallel or opposed spins. The first, coarse run had moments, which died in the relaxation."]}, "run_times": {"relaxation_and_ground_state": ["The learned potential PET-MAD, first guess at the structure, which DFT may not use (5 atoms): 12 s on 4 vCPUs (Intel Xeon).", "Our DFT code, r²SCAN single point, 11 runs: from 4 s (5 atoms, 5×5×5 k-mesh, spin-polarised) to 19 s (10 atoms, 216 k-points, spin-polarised, light settings) on 4 vCPUs (AMD EPYC), summing to 1.7 min.", "Our DFT code, r²SCAN relaxation, 2 runs (5 atoms, 500 k-points, spin-polarised, 5 steps): 7 to 11 s each on 4 vCPUs (AMD EPYC).", "Our DFT code, r²SCAN single point with band energies (5 atoms, 500 k-points, bands at 118 k-points): 8 s on 4 vCPUs (AMD EPYC).", "Our DFT code, r²SCAN single point with density of states (5 atoms, 256 k-points, 2,048-point k-mesh for the density of states): 7 s on 4 vCPUs (AMD EPYC).", "Our DFT code, r²SCAN+SOC single point with density of states (5 atoms, 256 k-points, 2,048-point k-mesh for the density of states): 8 s on 16 vCPUs (AMD EPYC).", "Together these used 12 vCPU-minutes."]}}